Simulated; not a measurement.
{"formula": "CuCl", "space_group": "F-43m", "property": "the gap in a hybrid made for molecules, with unscreened exchange at long range", "method": {"name": "a long-range corrected hybrid, starting from the crystal as relaxed in r²SCAN", "program": "dft", "settings": {"hybrid": "CAM-B3LYP"}, "run_in": "CAM-B3LYP", "as_run": ["The DFT code calculated the crystal as relaxed in r²SCAN, with no atom moved, in CAM-B3LYP, which has 19% exact exchange at short range and 65% at long range, with parameters fitted to molecules."], "in_general": "CAM-B3LYP (Yanai et al., 2004) and LC-ωPBE (Vydrov and Scuseria, 2006) lack a crystal's screening. Spin–orbit coupling and zero-point motion are left out. Allowing for those, in our tests CAM-B3LYP's gaps were 1 to 3 eV too wide in semiconductors and main-group oxides, and LC-ωPBE's 4 to 5, reaching 5 and 7 with partly filled d shells. CAM-B3LYP was within about 1 eV in alkali halides and alkaline-earth fluorides. The DFT code gives the levels and the moments. Our own scripts find the band edges, taking levels between the k-mesh's points from a like hybrid of shorter range."}, "notes": ["The DFT code calculated the crystal as relaxed in r²SCAN, with no atom moved, in CAM-B3LYP, which has 19% exact exchange at short range and 65% at long range, with parameters fitted to molecules."], "values": {"band_gap_by_CAM-B3LYP_in_eV": 5.48}, "structure": {"cell": {"a": 5.357}, "sites": [["Cu", "4a", 0, 0, 0], ["Cl", "4c", 0.25, 0.25, 0.25]], "relaxed_in": "r²SCAN", "starting_structure": "a measured one from the Crystallography Open Database"}, "notes_on_the_results": {"notes": ["Band gap (CAM-B3LYP): 5.48 eV, direct, at Γ. r²SCAN's own gap is 0.97 eV, and direct."]}, "run_times": {"this_calculation": ["CAM-B3LYP single point (2 atoms, 7×7×7 k-mesh): 10 s on 16 vCPUs (Intel Xeon)."]}}